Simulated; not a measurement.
{"material": "amorphous SiO₂/largely crystalline HfO₂ with an oxide layer of 75% P and 25% Zr", "family": "dipole layers between amorphous silica and largely crystalline hafnia", "design": {"dopant": "Zr", "codopant": "P", "share": 75}, "added_cations_1e14_per_cm2": {"P": 5.44, "Zr": 1.81}, "method": "Learned potentials made this structure. NEP89 quenched the two films, and PET-MAD relaxed them, and then, with every mass set to 25 u, melted the middle of the stack at 5000 K, held it at 3200 K for 4.5 ps, cooled it to 1400 K in 9 ps and then to 100 K, and relaxed it. r²SCAN at 500 eV (PAW, Γ point, dipole correction) then relaxed it for up to 12 steps, towards 0.12 eV/Å. Atoms tagged 0 stayed where the potentials put them, and those tagged 2 moved as one body. The undoped stacks' and crystalline oxides' values were calculated beforehand in the DFT code, with the same PAW files. A threshold shift is the vacuum step of a blank, which is the same stack with a layer of HfO₂, less this stack's. In trials with P alone, no chain of bonds joined the silica to the hafnia in 3 of 16 cells. The shift of such a cell is that of two separate faces with the oxide between them, and not of a bonded gate stack.", "check_against_measurements": "This method missed its check: for six elements, differences between mean shifts were 0.32 V off, where 0.25 was allowed and predicting no change gives 0.44. That supports a large change's direction, and not its size. The other quantities are unchecked. No measured shift was compared for P. No measured shift was compared for Zr.", "limits": "There is no silicon channel, gate metal or fixed charge, and the layer was put at the interface by hand. The potentials have no explicit long-range electrostatics. PET-MAD's energies favour large dipoles more than r²SCAN's do, so it probably exaggerates differences between layers. The slab's free faces can set its gap. The melt's height is fixed by an assumed volume for each oxide, which the added thickness mostly repeats.", "note": "This is one small glass. Its step scatters from glass to glass by 0.6 to 1.2 V, depending on the layer, so only the mean of many is a prediction. A state's shares are as the DFT code divides it among the atoms, and another division would give other shares.", "zero_of_the_shifts": "The blank only adds HfO₂ to HfO₂, which should shift nothing, yet its vacuum step lies 0.26 ± 0.05 V from that of the stack with no layer, for an unknown cause. So the zero of these shifts is unsure by about that much, and those from the blank were mostly more negative than the measured ones.", "threshold_shift_of_all_cells_V": {"mean": -0.471, "standard_error": 0.108, "cells": 128, "mean_from_the_stack_with_no_layer": -0.206}, "r2SCAN": {"vacuum_step_hafnia_less_silica_eV": -0.415, "slab_gap_eV": 3.815, "highest_filled_state_shares": {"Si": 0.0, "O": 0.95, "Hf": 0.05, "P": 0.0, "Zr": 0.0}, "lowest_empty_state_shares": {"Si": 0.0, "O": 0.4, "Hf": 0.6, "P": 0.01, "Zr": 0.0}, "threshold_shift_V": -1.369, "largest_force_left_eV_per_angstrom": 1.422, "dopants": {"P": {"effective_coordination_number": 3.94, "oxygen_bond_angstrom": 1.536, "share_of_its_oxygens_on_Si": 0.26, "share_of_its_oxygens_on_Hf": 0.52}, "Zr": {"effective_coordination_number": 5.56, "oxygen_bond_angstrom": 2.092, "share_of_its_oxygens_on_Si": 0.45, "share_of_its_oxygens_on_Hf": 0.18}}, "Si_O_Si_bridges": 42, "oxygens_on_one_Si": 12, "O_O_bonds": 0}, "structure_from_the_learned_potentials": {"cell_angstrom": [10.5, 10.5, 30.0], "elements": "Si Si Si O O Si O Si O O O O O Si O Si O Si O O O Si O O Si O O O O O Si Si Si O Si Si O Si O O O O Si O Si O O O O O Si Si O O O Si Si O O O Si O O Si O O O O O O O O O O Hf O Hf Hf Hf O O Hf O O O O O O Hf Hf O Hf Hf O O Hf Hf O O Hf Hf Hf O O O Hf O Hf O Hf Hf O O O O O Hf O O Hf O O O O O O O O O O Hf O O O O O Hf O O Hf O O O Hf O P O O O O P O P O O O P O O O O O O O P Zr O Zr O O P", "tags": "011111111000010101011101111100100011001111100111110000000001000010010111211122221121122112212122121221212111221211121122111121211211222121222221111111111111111111111111111", "positions_angstrom": [[6.223, 4.49, 6.519], [6.542, 4.364, 9.612], [8.623, 2.438, 10.536], [5.296, 1.443, 12.694], [8.652, 6.869, 15.664], [1.555, 5.625, 10.6], [1.071, 4.906, 9.248], [0.747, 4.829, 13.332], [0.521, 5.361, 11.834], [4.187, 0.811, 5.868], [7.568, 8.087, 5.97], [6.368, 3.982, 8.047], [7.666, 4.291, 5.771], [5.534, 6.667, 14.016], [9.73, 7.758, 7.451], [5.294, 0.295, 11.505], [4.166, 2.169, 8.062], [9.353, 0.841, 13.2], [9.373, 4.705, 7.705], [6.751, 0.038, 10.817], [4.551, 9.51, 12.086], [3.074, 8.968, 12.544], [4.89, 8.663, 6.323], [1.966, 5.347, 14.19], [8.759, 8.449, 11.989], [7.317, 5.793, 9.745], [7.514, 8.058, 11.008], [9.041, 1.772, 11.941], [3.679, 10.112, 8.162], [10.27, 10.38, 7.179], [7.446, 0.121, 9.286], [9.988, 9.17, 8.193], [6.169, 7.696, 6.779], [6.127, 0.39, 8.344], [6.598, 7.241, 9.897], [4.502, 5.714, 11.195], [9.416, 6.224, 5.422], [9.2, 7.764, 5.916], [9.809, 3.399, 10.102], [2.989, 5.176, 11.133], [2.882, 7.382, 12.655], [2.896, 9.29, 14.149], [1.096, 8.622, 10.401], [8.571, 9.499, 8.87], [10.389, 3.931, 8.718], [5.06, 7.058, 10.423], [8.436, 1.386, 9.342], [7.263, 3.274, 10.575], [1.687, 7.165, 10.234], [10.1, 8.526, 11.081], [9.216, 4.729, 6.075], [3.746, 9.859, 6.542], [6.428, 7.874, 8.402], [5.076, 3.48, 5.913], [2.205, 9.547, 6.001], [0.645, 10.102, 5.846], [0.906, 2.618, 6.176], [0.977, 9.071, 8.813], [0.717, 1.18, 5.374], [5.14, 4.483, 10.36], [3.995, 2.358, 6.442], [5.842, 6.102, 6.481], [2.51, 2.918, 6.05], [4.596, 0.791, 8.825], [4.37, 0.976, 10.382], [0.59, 2.769, 7.796], [10.373, 3.712, 5.499], [2.013, 9.527, 11.4], [10.183, 8.895, 5.15], [8.788, 9.857, 12.885], [8.773, 1.681, 14.479], [5.077, 5.878, 12.689], [9.755, 4.546, 23.028], [4.406, 5.639, 21.172], [7.599, 7.025, 17.549], [4.347, 7.062, 15.148], [1.006, 0.411, 23.32], [6.255, 8.32, 24.417], [2.751, 3.073, 24.42], [6.255, 9.794, 23.028], [4.558, 0.518, 21.232], [0.125, 9.094, 18.823], [6.254, 1.821, 22.835], [7.891, 0.839, 21.223], [6.648, 3.985, 19.944], [4.503, 1.777, 24.793], [1.005, 1.782, 24.793], [2.909, 1.144, 17.289], [6.108, 1.808, 20.542], [9.754, 3.075, 24.42], [2.756, 9.796, 23.034], [9.634, 1.682, 20.647], [6.252, 3.072, 24.419], [0.259, 7.603, 14.512], [1.005, 7.03, 24.793], [9.758, 8.324, 24.422], [2.852, 1.303, 20.616], [2.755, 1.824, 22.834], [2.193, 6.857, 16.704], [4.504, 0.41, 23.319], [4.502, 5.658, 23.313], [7.677, 10.452, 18.371], [6.258, 7.07, 22.831], [7.795, 1.958, 18.993], [8.0, 1.777, 24.791], [9.961, 6.429, 20.531], [8.782, 8.62, 18.193], [2.293, 3.076, 17.328], [8.006, 7.027, 24.786], [1.004, 5.663, 23.317], [6.294, 5.874, 20.568], [1.001, 4.224, 24.846], [8.14, 5.927, 21.269], [1.044, 4.74, 17.378], [4.186, 2.927, 20.638], [4.503, 4.218, 24.841], [8.269, 3.884, 18.6], [6.949, 4.964, 17.31], [9.761, 1.826, 22.836], [2.755, 8.322, 24.42], [6.32, 7.065, 19.071], [9.681, 3.536, 19.996], [9.064, 2.932, 16.737], [5.939, 0.386, 19.112], [8.003, 4.219, 24.842], [8.858, 5.904, 18.787], [9.757, 9.796, 23.033], [1.102, 5.422, 21.147], [0.719, 6.944, 18.668], [6.254, 4.544, 23.028], [2.862, 4.547, 20.554], [2.823, 5.628, 18.848], [4.506, 7.025, 24.786], [2.753, 7.073, 22.833], [9.765, 7.076, 22.834], [0.957, 0.885, 21.183], [8.003, 5.658, 23.315], [2.092, 2.883, 19.34], [2.751, 4.546, 23.031], [8.004, 0.408, 23.32], [4.507, 9.467, 24.844], [8.003, 9.468, 24.845], [1.007, 9.472, 24.85], [5.684, 4.149, 15.984], [6.15, 8.161, 13.976], [4.449, 1.681, 13.982], [3.784, 9.326, 17.107], [2.876, 1.54, 13.508], [2.491, 10.174, 19.229], [9.849, 5.269, 14.128], [2.663, 10.182, 17.673], [8.746, 7.252, 13.121], [1.691, 6.052, 17.874], [0.495, 0.825, 13.574], [6.354, 5.519, 14.777], [1.307, 9.642, 17.182], [1.44, 1.99, 14.015], [4.819, 0.591, 14.957], [1.435, 2.343, 15.464], [3.979, 3.887, 16.973], [8.107, 0.565, 16.518], [10.329, 8.326, 20.57], [4.592, 3.091, 14.427], [0.913, 3.179, 13.173], [8.228, 1.964, 15.924], [5.138, 9.071, 15.544], [6.821, 2.525, 15.746], [2.322, 7.283, 14.669], [9.699, 0.327, 19.102], [6.553, 8.766, 16.848], [9.483, 6.779, 14.423]]}, "structure_after_r2SCAN": {"cell_angstrom": [10.5, 10.5, 30.0], "elements": "Si Si Si O O Si O Si O O O O O Si O Si O Si O O O Si O O Si O O O O O Si Si Si O Si Si O Si O O O O Si O Si O O O O O Si Si O O O Si Si O O O Si O O Si O O O O O O O O O O Hf O Hf Hf Hf O O Hf O O O O O O Hf Hf O Hf Hf O O Hf Hf O O Hf Hf Hf O O O Hf O Hf O Hf Hf O O O O O Hf O O Hf O O O O O O O O O O Hf O O O O O Hf O O Hf O O O Hf O P O O O O P O P O O O P O O O O O O O P Zr O Zr O O P", "tags": "011111111000010101011101111100100011001111100111110000000001000010010111211122221121122112212122121221212111221211121122111121211211222121222221111111111111111111111111111", "positions_angstrom": [[6.223, 4.49, 6.519], [6.566, 4.337, 9.611], [8.629, 2.41, 10.554], [5.448, 1.306, 12.632], [8.502, 6.341, 15.435], [1.671, 5.627, 10.523], [1.099, 4.888, 9.211], [0.907, 4.794, 13.189], [0.612, 5.44, 11.738], [4.187, 0.811, 5.868], [7.568, 8.087, 5.97], [6.368, 3.982, 8.047], [7.666, 4.291, 5.771], [5.493, 6.633, 14.095], [9.73, 7.758, 7.451], [5.262, 0.146, 11.484], [4.166, 2.169, 8.062], [9.459, 0.637, 13.032], [9.373, 4.705, 7.705], [6.695, -0.149, 10.776], [4.455, 9.458, 12.197], [2.91, 8.947, 12.568], [4.89, 8.663, 6.323], [2.014, 5.378, 14.136], [8.885, 8.2, 11.855], [7.346, 5.756, 9.68], [7.584, 7.967, 10.933], [8.951, 1.725, 11.979], [3.679, 10.112, 8.162], [10.27, 10.38, 7.179], [7.423, 0.078, 9.296], [9.988, 9.17, 8.193], [6.169, 7.696, 6.779], [6.127, 0.39, 8.344], [6.624, 7.191, 9.87], [4.565, 5.674, 11.249], [9.416, 6.224, 5.422], [9.2, 7.764, 5.916], [9.825, 3.357, 10.097], [3.056, 5.128, 11.15], [2.792, 7.358, 12.703], [2.436, 9.345, 14.068], [1.183, 8.49, 10.316], [8.571, 9.499, 8.87], [10.389, 3.931, 8.718], [5.115, 7.016, 10.467], [8.404, 1.346, 9.386], [7.293, 3.27, 10.579], [1.962, 7.129, 10.056], [10.206, 8.135, 10.932], [9.216, 4.729, 6.075], [3.746, 9.859, 6.542], [6.428, 7.874, 8.402], [5.076, 3.48, 5.913], [2.205, 9.547, 6.001], [0.645, 10.102, 5.846], [0.906, 2.618, 6.176], [0.977, 9.071, 8.813], [0.717, 1.18, 5.374], [5.187, 4.454, 10.391], [3.995, 2.358, 6.442], [5.842, 6.102, 6.481], [2.51, 2.918, 6.05], [4.596, 0.791, 8.825], [4.341, 0.878, 10.386], [0.59, 2.769, 7.796], [10.373, 3.712, 5.499], [1.978, 9.483, 11.311], [10.183, 8.895, 5.15], [9.002, 9.651, 12.622], [8.955, 1.037, 14.509], [5.166, 5.817, 12.746], [9.714, 3.605, 22.765], [4.371, 4.768, 20.934], [7.623, 6.306, 17.38], [4.286, 7.403, 14.937], [0.965, -0.53, 23.058], [6.214, 7.378, 24.155], [2.71, 2.132, 24.157], [6.214, 8.852, 22.766], [4.497, -0.38, 20.959], [0.192, 8.37, 18.633], [6.213, 0.88, 22.572], [7.87, -0.13, 20.938], [6.568, 3.233, 19.766], [4.462, 0.835, 24.53], [0.964, 0.84, 24.53], [2.307, 0.525, 16.903], [6.073, 1.012, 20.347], [9.714, 2.134, 24.157], [2.715, 8.855, 22.772], [9.605, 0.83, 20.393], [6.211, 2.13, 24.157], [0.126, 7.376, 14.584], [0.964, 6.088, 24.531], [9.717, 7.382, 24.159], [2.816, 0.461, 20.405], [2.714, 0.882, 22.572], [2.556, 6.244, 16.628], [4.463, -0.532, 23.057], [4.461, 4.716, 23.05], [7.671, 9.728, 18.168], [6.217, 6.128, 22.568], [7.772, 1.21, 18.911], [7.96, 0.835, 24.528], [9.94, 5.685, 20.339], [8.85, 7.887, 17.978], [2.257, 2.515, 17.189], [7.965, 6.085, 24.524], [0.963, 4.721, 23.054], [6.246, 5.148, 20.391], [0.96, 3.282, 24.584], [8.128, 5.04, 21.005], [1.074, 4.203, 17.02], [4.155, 2.066, 20.458], [4.462, 3.276, 24.578], [8.253, 3.153, 18.546], [7.044, 4.228, 17.188], [9.72, 0.884, 22.574], [2.714, 7.38, 24.157], [6.322, 6.317, 18.88], [9.695, 2.719, 19.856], [8.947, 2.188, 16.721], [5.904, -0.36, 18.864], [7.962, 3.278, 24.58], [8.931, 5.198, 18.573], [9.716, 8.855, 22.77], [1.059, 4.603, 20.9], [0.855, 6.279, 18.479], [6.213, 3.602, 22.765], [2.81, 3.695, 20.372], [2.818, 4.717, 18.625], [4.465, 6.083, 24.524], [2.712, 6.132, 22.57], [9.724, 6.134, 22.571], [0.912, -0.044, 20.92], [7.962, 4.717, 23.053], [2.046, 2.098, 19.169], [2.71, 3.604, 22.769], [7.963, -0.534, 23.057], [4.466, 8.525, 24.582], [7.962, 8.527, 24.583], [0.966, 8.53, 24.587], [5.633, 3.693, 15.916], [6.415, 7.984, 14.039], [4.482, 1.569, 13.821], [3.922, 9.094, 16.883], [2.986, 1.428, 13.18], [2.292, 9.476, 18.85], [9.93, 5.003, 13.934], [2.526, 9.559, 17.304], [8.795, 7.002, 12.976], [1.812, 5.415, 17.642], [0.598, 0.818, 13.194], [5.923, 5.5, 15.198], [1.407, 8.621, 16.744], [1.568, 1.921, 13.692], [4.733, 0.507, 14.851], [1.566, 2.212, 15.141], [4.111, 2.997, 16.957], [7.53, 0.104, 16.262], [10.264, 7.6, 20.338], [4.574, 3.006, 14.212], [1.166, 3.171, 12.874], [8.088, 1.445, 15.732], [5.476, 9.038, 15.538], [6.932, 2.276, 15.218], [2.205, 7.346, 14.766], [9.752, -0.364, 18.721], [6.636, 8.222, 16.87], [9.456, 6.458, 14.289]]}, "run_times": ["melt and quench of 2 cells with the learned potential PET-MAD, 64 runs (171 atoms): 2,041 to 5,690 s each on 4 vCPUs (AMD EPYC, Intel Xeon).", "r²SCAN relaxation, 128 runs (171 atoms): 149 to 889 s each on 16 vCPUs (AMD EPYC, Intel Xeon).", "HSE06 single point, 4 runs (171 atoms): 454 to 640 s each on 16 vCPUs (AMD EPYC, Intel Xeon)."]}